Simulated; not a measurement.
{"formula": "Ni2IrTe6", "space_group": "C2/m", "property": "one free layer's structure and bands, and the energy to peel it off the crystal", "method": {"name": "r²SCAN+rVV10", "program": "dft", "known_error": "In our tests its exfoliation energies lay within the wide scatter of measurements for three crystals and 35% under the one measurement for a fourth, and of gapless layers only graphene has been compared, whose work function it put 0.3 eV too low."}, "notes": ["Energies are for each Å² that the layer has in the crystal.", "The layer's values leave out spin–orbit coupling.", "The shortest contact between the crystal's layers is Te–Te.", "The layer was relaxed with about 14 Å of vacuum between its images, keeping its symmetry, and wasn't tested for distortions or unstable vibrations. Its cell is converged to about 0.3% by its stress, with any steps made between relaxations in fixed cells.", "The space group and the ground state are the bulk crystal's, as are the sizes of the errors in the later notes, though their warnings about the method hold for the layer too."], "structure": {"free_layer": {"layer_group_in_its_standard_setting": "c2/m11", "cell": {"a": 3.781, "b": 9.942, "gamma": 100.96}, "columns": ["element", "x", "y", "height_Å"], "atoms": [["Ni", 0.6682, 0.3364, -0.007], ["Ni", 0.3318, 0.6636, 0.007], ["Ir", 0.0, 0.0, 0.0], ["Te", 0.4406, 0.8812, -1.446], ["Te", 0.1148, 0.2295, -1.402], ["Te", 0.7798, 0.5596, -1.35], ["Te", 0.2202, 0.4404, 1.35], ["Te", 0.8852, 0.7705, 1.402], ["Te", 0.5594, 0.1188, 1.446]], "relaxed_in": "r²SCAN+rVV10"}, "bulk_crystal": {"cell": {"a": 20.226, "b": 3.906, "c": 5.317, "beta": 90.69}, "sites": [["Ni", "4i", 0.3321, 0, 0.0053], ["Ir", "2a", 0, 0, 0], ["Te", "4i", 0.1148, 0, 0.2378], ["Te", "4i", 0.2208, 0, 0.7606], ["Te", "4i", 0.4449, 0, 0.2605]], "relaxed_in": "r²SCAN+rVV10", "starting_structure": "a calculated one from the Alexandria database"}}, "values": {"exfoliation_energy_meV_per_Å2": 37.0, "exfoliation_energy_meV_per_atom": 162, "layer_band_gap_eV": 0.0, "layer_states_at_fermi_level_per_eV_per_atom": 0.25, "layer_work_function_eV": 4.84, "layer_magnetic_order": "none", "layer_thickness_between_outermost_nuclei_Å": 2.89, "layer_strain_when_freed_percent": {"least": -3.5, "greatest": -3.2}, "layer_spacing_in_the_crystal_Å": 5.32, "shortest_contact_between_layers_Å": 3.36}, "ground_state": {"method": "r²SCAN+rVV10", "program": "dft", "energy_above_hull_meV_per_atom": 3, "magnetic_order": "none"}, "run_times": {"this_property": ["r²SCAN+rVV10 single point, 15 runs (9 atoms): from 10 s (84 k-points, cell with vacuum) to 2.3 min (1,092 k-points) on 16 vCPUs, summing to 12 min.", "r²SCAN+rVV10 relaxation in a fixed cell, 7 runs (9 atoms, 84 k-points, cell with vacuum): from 20 s (5 steps) to 26 s (6 steps) on 16 vCPUs, summing to 2.6 min.", "r²SCAN+rVV10 single point with band energies (9 atoms, 90 k-points, bands at 123 k-points, cell with vacuum): 24 s on 16 vCPUs (AMD EPYC).", "Together these used 4.1 vCPU-hours."]}}